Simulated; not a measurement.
{"formula": "Li7PuO6", "space_group": "R3", "property": "electric field gradients and quadrupole couplings", "method": {"name": "r²SCAN+U (U = 1 eV on Pu)", "program": "dft", "known_error": "In our tests on 74 crystals, none a known magnet or with a U, 83 quadrupole couplings lay typically 10% from the measured ones, but small ones can be far off, and in four salts with nearly degenerate d orbitals Fe's Mössbauer splittings were mostly 1.6 to 3 times too large."}, "notes": ["The gradients are for atoms at rest. Vzz is the tensor's principal value of largest size. A coupling is the size of eQVzz/h, for the isotope's tabulated quadrupole moment Q (Stone, IAEA, INDC(NDS)-0833, 2021). A site's number counts its element's sites in the structure's order.", "Spin–orbit coupling is left out, which can move the gradients at and beside Pu. In our tests it moved some heavy elements' by next to nothing, and Bi's in Bi₂Se₃ by over half.", "The gradients are those of the magnetic state, whose order, uneven filling of the orbitals or slight distortion can give a site a gradient or an asymmetry that the structure's symmetry forbids. Where it makes a site's atoms differ, the largest is given. An NQR line leaves out the hyperfine field of that order, which would split it.", "The remaining notes are on the crystal's structure and ground state.", "r²SCAN+U can choose the wrong magnetic order, or give one to a crystal that really has none."], "caution": "Some of these results are doubtful; see the notes after them.", "structure": {"cell": {"a": 5.619, "c": 15.397}, "sites": [["Li", "3a", 0, 0, 0], ["Li", "9b", 0.0037, 0.6169, 0.4717], ["Li", "9b", 0.0129, 0.2869, 0.5665], ["Pu", "3a", 0, 0, 0.3538], ["O", "9b", 0.0425, 0.3647, 0.1063], ["O", "9b", 0.0451, 0.7033, 0.9348]], "relaxed_in": "r²SCAN+U (U = 1 eV on Pu)", "starting_structure": "a calculated one from the Open Quantum Materials Database"}, "values": {"sites": {"Li1": {"Vzz_1e21_V_per_m2": 0.08, "asymmetry": 0.0, "Vzz_axis": "along c", "isotope": "7Li", "quadrupole_coupling_size_MHz": 0.078, "highest_NQR_line_MHz": 0.039}, "Li2": {"Vzz_1e21_V_per_m2": -0.16, "asymmetry": 0.32, "Vzz_axis": "towards a neighbouring O", "isotope": "7Li", "quadrupole_coupling_size_MHz": 0.155, "highest_NQR_line_MHz": 0.079}, "Li3": {"Vzz_1e21_V_per_m2": -0.165, "asymmetry": 0.31, "Vzz_axis": "at 14° to its shortest bond (to O)", "isotope": "7Li", "quadrupole_coupling_size_MHz": 0.16, "highest_NQR_line_MHz": 0.081}, "Pu": {"Vzz_1e21_V_per_m2": null}, "O1": {"Vzz_1e21_V_per_m2": -2.06, "asymmetry": 0.83, "isotope": "17O", "quadrupole_coupling_size_MHz": 1.27, "highest_NQR_line_MHz": 0.347}, "O2": {"Vzz_1e21_V_per_m2": 2.32, "asymmetry": 0.63, "isotope": "17O", "quadrupole_coupling_size_MHz": 1.43, "highest_NQR_line_MHz": 0.403}}}, "ground_state": {"method": "r²SCAN+U", "program": "dft", "energy_above_hull_meV_per_atom": 27, "magnetic_order": "ferromagnetic", "kind_of_order_is_decided_in_this_method": false}, "notes_on_the_results": {"notes": ["In 10²¹ V/m², Vzz comes out as −34.2 (asymmetry 0.00) at Pu. That isn't given as a value, since the f shell may be partly filled, and this calculation can't be relied on for which of its orbitals are filled.", "Where the asymmetry is near 1, Vzz's sign and axis say little.", "The remaining notes are on the crystal's structure and ground state.", "The ground state's moments on plutonium are the spins alone, without the orbital moments that spin–orbit coupling brings. The real moments on plutonium, and their order, may be quite different, or they may vanish.", "The magnetic order is undecided, since the lowest states are too close to rank with confidence.", "The electrons with a U may settle in several states, and this is the lowest that a search found in this cell."]}, "run_times": {"this_property": ["r²SCAN+U single point with electric field gradients (14 atoms, 400 k-points, spin-polarised): 17 s on 16 vCPUs (AMD EPYC)."]}}